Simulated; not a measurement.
{"property": "binding of a point defect to a dislocation", "host": "SiC", "host_structure": "4H", "dislocation": "threading edge (a-type) dislocation", "burgers_vector": "1/3⟨11-20⟩, 3.08 Å long", "line": "[0001]", "glide_plane": "{1-100}", "form": "a bonding from a further search", "defect": "Ta in place of Si", "series": ["Substitutes for Si, and its vacancy, at the threading edge (a-type) dislocation in 4H-SiC, by defect", "Ta in place of Si at the dislocations of 4H-SiC, by dislocation"], "definition": "The defect's energy in the perfect crystal less that at its best place found at the core, each over the same cell without it, so that a positive value means attraction. The defect is defined by the atoms added and removed, and may take any shape. The main value has the Fermi level at the middle of each method's own gap, and on each side the charge that HSE06 makes stable there, among those found. The cores' own bands keep their filling.", "cell": "A periodic cell of 480 atoms, 10.1 Å long along the line, has two straight dislocations of opposite sign. Each lies 14 Å from the nearest other, and the cell was strained to cancel its mean stress, except along the line. One dislocation takes the defect.", "method": "Plane-wave PAW DFT in our DFT code, at 0 K, with no vibrations or spin–orbit coupling. Every run has a cutoff of 330 eV (the middle of its fade, and below the program's default for many elements) and Gaussian smearing of 0.01 eV. r²SCAN relaxed the structures, at its own lattice. The values in HSE06 and a dielectric-dependent r²SCAN hybrid (15.1% exact exchange, which is 1/ε∞ in r²SCAN) are single points on those. Each supercell's energy follows our DFT code's search for lower electronic states, magnetic ones included. The reference is a perfect supercell of 480 atoms with the same length along the line. Forces are under 0.02 eV/Å, at the k-point (¼, ¼, ¼). Charged cells have Kumagai and Oba's correction, with r²SCAN's static permittivity (a mean of 10.0), and the two cells are aligned by the potential at the atoms farthest from the cores. A charge counts only where our own test finds its carriers bound to the defect, and not spread through the cell or along a core. A carrier that only a hybrid's own relaxation would trap is missed.", "search": "At the core the learned potential PET-MAD made 74 relaxations, from unlike sites and from random leaps. At each charge of the main search another learned potential relaxed 54 starts. DFT relaxed 12 structures: the lowest of those and some sites picked for their strain or bonding, and at other charges its own lowest. The perfect crystal was searched likewise, with 6 in DFT.", "known_errors": "This kind of calculation missed its small check against measurements. In Si, r²SCAN binds neutral O 44% and neutral B 90% more strongly than measured, and neutral Au 53% more weakly, though measurements average over sites. A weaker check of sites, mostly against images of nitride alloys, passed with 9 of 10: in eight cases in GaN, AlN and diamond (four from one experiment) r²SCAN puts the solute on the observed side of the core, as its size alone would, and in GaN it picks the dislocation that gathers more Al, but not the one that gathers more Mg. Binding energies in other hosts, and the charge levels, are unchecked. In 15 repeats, a cell with 1.8 times the atoms changed r²SCAN's binding by 0.025 eV (3%) on average, and by up to 0.08 eV (20%) for a charged dopant in GaAs. In 5, a longer line changed it by 0.016 eV (1%) on average. In 29 random cases, two searches from different seeds, one twice as wide and neither with exchanges of atoms, gave main values within 0.05 eV in 25. For a vacancy and an interstitial in SiC they differed by 0.6 and 0.7 eV (19 and 66%). In 6 cases the energy at some charge differed by over 0.1 eV, so the other charges and the levels are less sure. On 67 bindings in 14 semiconductors, r²SCAN in VASP differed by 0.024 eV (2%) on average, and at most by 0.18 eV (43%), for Cu in InP. That leaves out five in which VASP ended in another spin state, and those in which it gave no value. In 58 tests of r²SCAN, PBEsol and RPBE on small cells, these settings gave forces within 0.5% of those at 600 eV with the default cores.", "doubts": ["Some of these results are doubtful; see the notes after them."], "charge": {"at_the_core": 0, "in_the_perfect_crystal": 1}, "binding_energy_eV": {"r²SCAN": 3.55, "HSE06": 3.5, "dielectric-dependent r²SCAN hybrid": 3.58}, "by_charge": {"+1": {"r²SCAN at the core": "3 C at 1.92–2.20 Å, 0.0 μB", "r²SCAN in the perfect crystal": "4 C at 2.02–2.03 Å, 0.0 μB", "binding_eV": {"r²SCAN": 3.1, "HSE06": 3.14}}, "0": {"r²SCAN at the core": "3 C at 1.94–2.25 Å, 1.0 μB", "r²SCAN in the perfect crystal": "4 C at 2.03–2.11 Å, 1.0 μB", "binding_eV": {"r²SCAN": 4.42, "HSE06": 4.44}}, "−1": {"r²SCAN at the core": "5 C at 2.12–2.40 Å, 0.0 μB, but not stable while the clean core is neutral, so the core itself may hold these carriers", "r²SCAN in the perfect crystal": "4 C at 2.05–2.08 Å, 2.0 μB, and metastable, as freeing carriers to a band gains 0.19 eV"}, "−2": {"r²SCAN at the core": "leaves electrons in a band", "r²SCAN in the perfect crystal": "not calculated"}}, "charge_levels": {"about": "Transitions between the charges that count, in eV above the perfect crystal's valence edge, so with no shallow, hydrogen-like ones. HSE06 has only the charges that r²SCAN makes stable in or near its gap, at the core or in the crystal. The core's are given only within the window in which the clean core stays neutral, as judged by the clean array's bands and by opening or forming a bond to trap two carriers, with like trials of one. Here it's narrowed by a deeper trap, which separate runs found by relaxing a guest's charged form without the guest.", "r²SCAN": {"crystal's_gap": 2.61, "in_the_perfect_crystal": {"+1/0": 2.17}, "window": [0.69, 1.22], "at_the_core": {"+1/0": 0.85}, "binding_eV_with_the_Fermi_level_at_the_window's_ends": [3.1, 3.47]}, "HSE06": {"crystal's_gap": 3.14, "in_the_perfect_crystal": {"+1/0": 2.5}, "window": [0.97, 1.71], "at_the_core": {"+1/0": 1.21}, "binding_eV_with_the_Fermi_level_at_the_window's_ends": [3.14, 3.64]}}, "by_place": {"about": "r²SCAN's binding at each unlike place that it relaxed, with the charge 0 there and in the perfect crystal. The crystal has hexagonal and cubic sites, and the reference is the lower, so a place of the other sort includes their difference.", "columns": ["x from the core's middle (Å)", "y", "the clean site's volume (% over the crystal's)", "nearest atoms", "binding (eV)"], "rows": [[0.6, -0.6, 36.3, "3 C at 1.94–2.25 Å", 4.42], [-1.3, 0.1, 27.3, "5 C at 2.07–2.42 Å", 4.17], [0.3, 1.4, 14.7, "3 C at 1.94–2.14 Å", 3.7], [-1.1, 2.8, -9.8, "4 C at 1.89–2.03 Å", 1.22], [-5.7, 8.9, 0.4, "4 C at 2.00–2.02 Å", "between the dislocations"], [1.4, 1.0, 13.6, "3 C + 1 Si at 1.99–2.33 Å", 0.27]]}, "structures_in_r²SCAN": {"about": "Of the main states. Atoms are given in Å from the guest, with z along the line, and at the core y normal to {1-100}. The crystal's nearest neighbours are 1.89 Å apart. A Löwdin charge depends on its basis, and suits only a comparison of the two places.", "clean_core": {"period_ang": 10.08, "in_10.08_ang_of_line": {"rings_of_3_4_5_or_7_atoms": {"4": 1, "5": 2, "7": 2}, "atoms_without_their_four_usual_neighbours": {"C bonded to 1 C and 3 Si": 2, "C bonded to 3 Si": 3, "Si bonded to 3 C": 3, "Si bonded to 3 C and 1 Si": 2}}, "shortest_and_longest_bonds_ang": {"Si–C": [1.74, 2.07], "Si–Si": [2.21, 2.21], "C–C": [1.63, 1.63]}, "least_and_greatest_bond_angle_deg": [81, 135]}, "at_the_core": {"ang_from_the_core's_middle": 0.8, "side": "away from the extra half-plane (stretched)", "clean_site's_Voronoi_volume_percent_over_the_crystal's": 36.3, "clean_site's_neighbours": {"C": 3}, "electron's_potential_energy_at_the_clean_site_over_the_far_atoms'_eV": -0.25, "nearest_atoms": "3 C at 1.94–2.25 Å", "ang_off_its_site": 0.64, "host_atoms_that_moved_over_0.3_bonds": 0, "Lowdin_charge_e": 1.12, "moment_added_to_the_cell_muB": 1.0, "guest's_Hirshfeld_moment_muB": 0.13, "atoms": ["Ta 0.00 0.00 0.00", "C 0.47 -0.31 1.85", "C -0.07 -2.07 -0.76", "C 2.04 0.63 -0.70", "C -2.30 0.66 -0.67", "Si -0.18 2.62 -0.13", "C -0.21 2.62 1.67", "Si 0.04 -2.07 2.43", "Si 2.13 0.58 2.40", "Si 1.96 0.61 -2.59", "Si -0.07 -2.04 -2.64", "Si 1.55 -3.00 -0.10"]}, "in_the_perfect_crystal": {"nearest_atoms": "4 C at 2.02–2.03 Å", "ang_off_its_site": 0.06, "host_atoms_that_moved_over_0.3_bonds": 0, "Lowdin_charge_e": 1.27, "moment_added_to_the_cell_muB": 0.0, "charge_correction_eV": 0.1, "atoms": ["Ta 0.00 0.00 0.00", "C -1.67 0.96 -0.61", "C 1.67 0.96 -0.61", "C 0.00 -1.92 -0.61", "C 0.00 0.00 2.03", "C 0.00 0.00 -3.06", "Si 1.58 0.91 -2.50", "Si -1.58 0.91 -2.50", "Si 0.00 -1.82 -2.50", "Si 3.14 -0.01 0.06", "Si 1.56 2.72 0.06", "Si 1.57 -2.71 0.06", "Si -1.56 2.72 0.06", "Si -3.14 -0.01 0.06", "Si -1.57 -2.71 0.06", "Si 1.57 -0.90 2.60", "Si 0.00 1.81 2.60", "Si -1.57 -0.90 2.60"]}}, "notes_on_the_results": {"doubts": ["In r²SCAN the clean cell would itself take up charge at that Fermi level, so the neutral line isn't the true reference there.", "The cell's two cores are bonded differently, and the defect's has more dangling bonds than the other, so a better rebuilt core would probably bind less."]}, "run_times": ["r²SCAN relaxation of the host alone in the dipole's cell, with a search for lower electronic states, in our DFT code (480 atoms): 604 s on 16 vCPUs (AMD EPYC).", "a search of a defect's sites and shapes, with the learned potential PET-MAD, 2 runs (480 atoms): 231 to 280 s each on 16 vCPUs (AMD EPYC).", "r²SCAN relaxation of the defect in the dipole's cell, with a search for lower electronic states, in our DFT code, 12 runs (480 atoms): 21 to 42 s each on one H100.", "relaxations with a learned potential, and not DFT, 7 runs (480 atoms): 5 to 14 s each on one shared H100.", "HSE06 single point of the defect in the dipole's cell, with a search for lower electronic states, in our DFT code, 3 runs (480 atoms): 26 to 95 s each on one H100.", "HSE06 single point of the host alone in the dipole's cell, with a search for lower electronic states, in our DFT code (480 atoms): 24 s on one H200.", "r²SCAN relaxation of carriers that the clean core traps, in the dipole's cell, with a search for lower electronic states, in our DFT code, 13 runs (480 atoms): 650 to 3,974 s each on 16 vCPUs (AMD EPYC, Intel Xeon).", "HSE06 single point of carriers that the clean core traps, in the dipole's cell, with a search for lower electronic states, in our DFT code, 2 runs (480 atoms): 26 to 27 s each on one H200.", "HSE06 single point of carriers that the clean core traps, in the dipole's cell, with a search for lower electronic states, in our DFT code, 4 runs (480 atoms): 965 to 1,802 s each on 16 vCPUs (AMD EPYC, AMD EPYC 9755, Intel Xeon).", "r²SCAN relaxation of the host after the guest has left, in the dipole's cell, with a search for lower electronic states, in our DFT code (480 atoms): 831 s on 16 vCPUs (Intel Xeon).", "dielectric-dependent r²SCAN hybrid single point of the defect in the dipole's cell, with a search for lower electronic states, in our DFT code (480 atoms): 46 s on one H100.", "dielectric-dependent r²SCAN hybrid single point of the host alone in the dipole's cell, with a search for lower electronic states, in our DFT code (480 atoms): 31 s on one H200.", "r²SCAN relaxation of the host alone in the perfect supercell, with a search for lower electronic states, in our DFT code (480 atoms): 204 s on 16 vCPUs (AMD EPYC).", "r²SCAN relaxation of the defect in the perfect supercell, with a search for lower electronic states, in our DFT code, 6 runs (480 atoms): 19 to 93 s each on one H100.", "HSE06 single point of the defect in the perfect supercell, with a search for lower electronic states, in our DFT code, 3 runs (480 atoms): 25 to 58 s each on one H100.", "HSE06 single point of the host alone in the perfect supercell, with a search for lower electronic states, in our DFT code (480 atoms): 27 s on one H100.", "dielectric-dependent r²SCAN hybrid single point of the defect in the perfect supercell, with a search for lower electronic states, in our DFT code (480 atoms): 33 s on one H100.", "dielectric-dependent r²SCAN hybrid single point of the host alone in the perfect supercell, with a search for lower electronic states, in our DFT code (480 atoms): 33 s on one H100."]}